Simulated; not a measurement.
{"formula": "BaSr5O6", "space_group": "C2/m", "property": "phonon spectrum", "method": {"name": "harmonic phonons by finite displacements in r²SCAN", "program": "The DFT code for the forces and phonopy 4.13 for the interpolation, with our own scripts for the force constants and sums", "known_error": "In our tests of r²SCAN on insulators without moments, the highest optical frequency at Γ, without any longitudinal shift, was typically 1.3% from the measured one (91 crystals) and the entropy at 298 K 1.2% (62), with nine in ten within about 6 and 4%, but one soft polar mode was 30% too low."}, "notes": ["The force constants are from frozen waves at 6 distinct wavevectors, on a superlattice that is at least 12 Å across.", "The LO–TO splitting is from Born charges and ε∞ found by perturbation theory with r²SCAN.", "The optical frequencies at Γ are without the shift of the longitudinal modes.", "The sums over the modes are given whether or not the crystal survives to each temperature, and leave out anharmonicity and thermal expansion.", "An instability between the calculated wavevectors could be missed, as could a weak one to a uniform strain.", "The Debye temperature is that of a Debye spectrum with the same mean frequency, and can lie far from the usual one, which rests on the sound waves.", "The dispersion's lines are in the reciprocal axes of the conventional cell, and run from Γ up to the wave that doubles the primitive cell. A point with * is interpolated, which is least sure for the lowest branches, and can make a real mode imaginary. At ζ = 0 the longitudinal modes have their shift for that direction.", "Wavevectors q are in the reciprocal axes of the conventional cell. After ≡ comes the shortest equivalent one.", "The remaining notes are on the crystal's structure and ground state.", "The gap in r²SCAN is typically 20 to 30% too narrow, by our tests."], "structure": {"cell": {"a": 6.405, "b": 11.094, "c": 6.397, "beta": 109.5}, "sites": [["Ba", "2a", 0, 0, 0], ["Sr", "2d", 0, 0.5, 0.5], ["Sr", "4g", 0, 0.3335, 0], ["Sr", "4h", 0, 0.1682, 0.5], ["O", "4i", 0.2595, 0, 0.7438], ["O", "8j", 0.2426, 0.3275, 0.7458]], "relaxed_in": "r²SCAN", "starting_structure": "a calculated one from the Alexandria database"}, "values": {"has_imaginary_modes": false, "highest_frequency_cm-1": 463, "optical_frequencies_at_gamma_cm-1": [91, 94, 97, 114, 114, 122, 137, 149, 157, 157, 159, 166, 178, 179, 184, 192, 195, 220, 241, 245, 248, 254, 258, 273, 274, 278, 280, 297, 346, 350, 351, 357, 430], "highest_longitudinal_frequency_at_gamma_cm-1": 463, "frequencies_at_zone_boundary_cm-1": {"q = (0, 0, 1/2)": [69, 69, 76, 77, 96, 112, 115, 121, 136, 143, 148, 152, 153, 154, 165, 175, 179, 184, 219, 219, 223, 224, 244, 250, 259, 262, 264, 282, 284, 287, 346, 350, 353, 356, 446, 450], "q = (1, 0, 0) ≡ (0, 1, 0)": [71, 78, 78, 91, 93, 97, 113, 116, 120, 120, 137, 144, 150, 151, 169, 179, 183, 199, 202, 218, 223, 234, 237, 245, 248, 249, 261, 276, 278, 293, 302, 345, 353, 419, 425, 454], "q = (1/2, 1/2, 0)": [74, 81, 84, 94, 97, 112, 113, 119, 120, 135, 136, 144, 151, 152, 172, 179, 182, 187, 204, 221, 230, 231, 238, 248, 250, 257, 258, 266, 278, 293, 350, 353, 364, 376, 419, 442], "q = (1/2, 1/2, 1/2)": [76, 82, 90, 96, 99, 101, 102, 113, 115, 119, 128, 130, 157, 162, 168, 178, 180, 206, 206, 216, 220, 230, 233, 235, 247, 248, 259, 263, 266, 294, 299, 364, 382, 405, 413, 440], "q = (1, 0, 1/2) ≡ (0, 1, 1/2)": [83, 87, 93, 99, 102, 107, 113, 116, 116, 116, 126, 139, 162, 166, 170, 174, 181, 186, 209, 223, 224, 230, 231, 239, 249, 251, 252, 264, 271, 291, 360, 362, 378, 390, 405, 413]}, "dispersion_cm-1": {"(ζ, 0, 0)": {"ζ = 0": [0, 0, 0, 92, 94, 97, 114, 115, 122, 137, 149, 157, 157, 159, 170, 179, 184, 185, 192, 220, 239, 245, 248, 254, 258, 263, 273, 278, 278, 297, 346, 350, 351, 357, 430, 461], "ζ = 1/2*": [72, 72, 91, 96, 100, 103, 114, 115, 117, 133, 141, 150, 151, 167, 168, 173, 177, 188, 208, 215, 229, 230, 236, 250, 253, 257, 258, 264, 282, 291, 348, 350, 363, 396, 399, 448], "ζ = 1": [71, 78, 78, 91, 93, 97, 113, 116, 120, 120, 137, 144, 150, 151, 169, 179, 183, 199, 202, 218, 223, 234, 237, 245, 248, 249, 261, 276, 278, 293, 302, 345, 353, 419, 425, 454]}, "(0, ζ, 0)": {"ζ = 0": [0, 0, 0, 92, 94, 97, 114, 114, 122, 137, 149, 157, 157, 165, 166, 178, 179, 184, 195, 220, 241, 245, 248, 249, 258, 273, 274, 278, 280, 297, 340, 346, 351, 357, 430, 463], "ζ = 1/2*": [45, 46, 78, 89, 97, 102, 103, 118, 123, 128, 138, 138, 154, 157, 172, 179, 186, 193, 206, 211, 231, 246, 249, 252, 259, 263, 266, 274, 275, 294, 297, 319, 386, 398, 420, 459], "ζ = 1": [71, 78, 78, 91, 93, 97, 113, 116, 120, 120, 137, 144, 150, 151, 169, 179, 183, 199, 202, 218, 223, 234, 237, 245, 248, 249, 261, 276, 278, 293, 302, 345, 353, 419, 425, 454]}, "(0, 0, ζ)": {"ζ = 0": [0, 0, 0, 92, 94, 99, 114, 114, 122, 137, 149, 157, 157, 159, 166, 179, 184, 192, 194, 216, 238, 245, 248, 254, 258, 262, 273, 278, 279, 297, 346, 350, 351, 357, 430, 461], "ζ = 1/4*": [42, 43, 74, 89, 89, 99, 111, 116, 121, 143, 145, 152, 157, 167, 168, 180, 182, 197, 200, 201, 236, 240, 245, 247, 259, 266, 270, 278, 283, 291, 346, 352, 354, 354, 436, 458], "ζ = 1/2": [69, 69, 76, 77, 96, 112, 115, 121, 136, 143, 148, 152, 153, 154, 165, 175, 179, 184, 219, 219, 223, 224, 244, 250, 259, 262, 264, 282, 284, 287, 346, 350, 353, 356, 446, 450]}}, "density_of_states": {"bin_width_cm-1": 25, "percent_of_modes": [0, 1, 3, 10, 13, 8, 8, 8, 7, 12, 10, 6, 2, 2, 3, 3, 3, 2, 1]}, "mean_frequency_cm-1": 210, "mean_frequency_by_element_cm-1": {"Ba": 107, "Sr": 140, "O": 286}, "debye_temperature_of_the_mean_frequency_K": 403, "widest_gap_cm-1": 0, "zero_point_energy_meV_per_atom": 39.1, "vibrational_free_energy_meV_per_atom": {"50 K": 39, "100 K": 36, "200 K": 21, "298 K": -4, "600 K": -123, "1000 K": -340}, "vibrational_entropy_J_per_K_mol_atoms": {"50 K": 2.2, "100 K": 8.5, "200 K": 20.3, "298 K": 28.9, "600 K": 45.4, "1000 K": 57.9}, "isochoric_heat_capacity_J_per_K_mol_atoms": {"50 K": 5.3, "100 K": 13.1, "200 K": 20.3, "298 K": 22.6, "600 K": 24.3, "1000 K": 24.7}, "isochoric_specific_heat_at_298_K_J_per_g_K": 0.404, "mean_on_site_force_constant_N_per_m": {"Ba": 111, "Sr": 115, "O": 83}, "rms_displacement_along_one_axis_at_298_K_Å": {"Ba": 0.083, "Sr": 0.081, "O": 0.093}, "rms_displacement_along_one_axis_at_0_K_Å": {"Ba": 0.036, "Sr": 0.04, "O": 0.063}, "rms_displacement_by_axis_at_298_K_Å": {"Ba": {"a": 0.083, "b": 0.083, "c": 0.084}, "Sr": {"a": 0.081, "b": 0.081, "c": 0.08}, "O": {"a": 0.092, "b": 0.092, "c": 0.093}}}, "ground_state": {"method": "r²SCAN", "program": "dft", "energy_above_hull_meV_per_atom": 16, "magnetic_order": "none"}, "notes_on_the_results": {"notes": ["The zone's boundary is listed only where a wave doubles the cell. The softest mode there has 53% of its kinetic energy on Ba and 44% on Sr. Ba moves furthest.", "The spectrum has no gap wider than 6 cm⁻¹."]}, "run_times": {"this_property": ["r²SCAN single point, 27 runs (12 atoms, 96 k-points): 18 to 23 s each on 4 vCPUs (AMD EPYC), summing to 9.1 min.", "r²SCAN single point, 72 runs (24 atoms, 48 k-points): 11 to 33 s each on 16 vCPUs (AMD EPYC), summing to 17 min.", "r²SCAN DFPT permittivity and Born charges with their ground state (12 atoms, 36 k-points, further k-points of its own for the field's response): 15 s on 16 vCPUs (AMD EPYC).", "phonopy, phonon spectrum and thermal properties from given force constants (12 atoms): 5 s on 4 vCPUs (AMD EPYC).", "phonopy, phonon density of states from given force constants (12 atoms): 3 s on 4 vCPUs (AMD EPYC).", "phonopy, phonon dispersion from given force constants (12 atoms): 2 s on 4 vCPUs (AMD EPYC).", "Together these used 5.2 vCPU-hours."]}}